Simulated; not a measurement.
{"formula": "YAuTe2", "space_group": "Amm2", "property": "optical response and colour of a metal", "method": {"name": "r²SCAN+rVV10", "program": "dft", "known_error": "In our tests on 21 metals, its reflectance near 633 nm missed the measured one by 4 percentage points in the median, but by 19 to 28 in copper, TiN and AuAl₂, and in an earlier test by 38 in VN."}, "notes": ["The spectrum is that of independent particles, without local fields or spin–orbit coupling. The free electrons' damping isn't calculated, but taken as 0.1 eV. The transitions between bands are smeared by 0.1 eV, and their lifetimes, which would smooth peaks and dips, are left out.", "A reflectance is a flat surface's at normal incidence, and the colour is that of its mirror reflection in daylight. They and ε are means over polarisations. The film is free-standing and has that mean ε, and the sunlight is AM1.5G. The sphere is far smaller than the wavelength, and a value for a range is a mean over photon energy. The dip is the lowest clear local minimum from 390 to 750 nm, and its place is only rough.", "r²SCAN+rVV10 puts the filled d bands of Au too high, so any transitions from them begin too low, in a true metal by some tenths of an eV.", "The lowest plasmon is taken as the first energy at which ε₁ rises through zero with an ε₂ under 2, or under 5 if that zero is sharp. The strongest peak of energy loss can lie far higher. Over 8 eV ε₁ often grazes zero, so the plasmon can be many eV wide, and another zero could have counted. Its energy hasn't been tested against measurement."], "structure": {"cell": {"a": 4.051, "b": 4.036, "c": 13.188}, "sites": [["Y", "2a", 0, 0, 0], ["Au", "2b", 0.5, 0, 0.1843], ["Te", "2a", 0, 0, 0.6827], ["Te", "2b", 0.5, 0, 0.4094]], "relaxed_in": "r²SCAN+rVV10", "starting_structure": "a calculated one from the Alexandria database"}, "values": {"unscreened_plasma_energy_of_free_electrons_eV": 4.89, "least_unscreened_plasma_energy_over_polarisations_eV": 0.32, "polarisation_of_plasmon_and_onset": "along b", "lowest_plasmon_eV": 15.48, "interband_onset_eV": 0.48, "reflectance_percent": {"450 nm": 35, "550 nm": 44, "633 nm": 48, "650 nm": 48}, "permittivity_at_633_nm": {"ε1": 4.6, "ε2": 11}, "dip_in_reflectance": {"wavelength_nm": 420, "reflectance_percent": 30}, "interband_ε2": {"0.5 eV": 0.77, "0.75 eV": 5.9, "1 eV": 4.3, "1.25 eV": 4.8, "1.5 eV": 8.7, "2 eV": 10, "3 eV": 7.8, "5 eV": 9.1}, "colour_CIELAB": {"L*": 72, "a*": 1, "b*": 10, "C*": 10}, "sunlight_absorbed_by_an_opaque_piece_percent": 51, "daylight_through_a_10_nm_film_percent": 40, "width_of_hyperbolic_range_eV": 1.03, "absorption_of_a_small_sphere_in_water_um2_per_um3": {"400 to 700 nm": 19, "700 to 1350 nm": 7.0}, "mean_interband_ε2_from_800_to_2500_nm": 5.1}, "ground_state": {"method": "r²SCAN+rVV10", "program": "dft", "energy_above_hull_meV_per_atom": 43, "magnetic_order": "none"}, "notes_on_the_results": {"notes": ["The free electrons' plasma energy is 4.89 eV (5.9 along a, 6.1 along b and 0.3 along c). The plasmon is given for light polarised along b, where the crystal conducts best. That polarisation's ε₁ first rises through zero at 2.40 eV, but with an ε₂ of 8.3 that is too damped to count as a plasmon. The lowest zero that is sharp, or has little loss, is the plasmon at 15.48 eV.", "Up to 8 eV, the mean ε₂ of the transitions between bands has local peaks of 11 at 1.8 eV and 12 at 4.4 eV. For light polarised along b, the ε₂ of the transitions between bands first reaches 1 at 0.48 eV. A clear window, in which it stays under 1 just above the plasmon, is looked for only where the plasmon lies under 5 eV.", "At 633 nm, by axis, ε is −4.3 + 13i along a, −1.8 + 10i along b and 20 + 9.0i along c. Depending on the polarisation, it reflects 55% along a, 46% along b and 43% along c, a contrast of 12 points.", "Between 0.5 and 5 eV, a small sphere of it in water absorbs with its most prominent peak at 2.76 eV, where its cross-section for each volume is 26 μm² per μm³ and ε is 0.13 + 6.9i for the polarisation that absorbs most. By 5 eV that cross-section has risen further, to 57. The sphere's plasmon needs ε₁ near −3.5 and a small ε₂.", "From 0.3 eV, the lowest energy that is looked at, to 1.33 eV the crystal is hyperbolic: ε₁ is negative for one polarisation and positive for another, and in both larger in size than ε₂. The loss matters least at 0.63 eV, where ε is −68 + 14i along a, −66 + 28i along b and 13 + 0.30i along c. Its upper end is set by the negative ε₁, and just beyond it ε is −7.6 + 7.9i along b."]}, "run_times": {"this_property": ["r²SCAN+rVV10 single point with independent-particle optics (4 atoms, 576 k-points, 36 empty bands): 27 min on 4 vCPUs (AMD EPYC)."]}}